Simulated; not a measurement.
{"formula": "Y3AgIn3Ge2", "space_group": "P-62m", "property": "Bader charges", "method": {"name": "r²SCAN, with Bader's analysis of the density", "program": "our DFT code", "known_error": "In our tests on over 100 crystals, our DFT code's and VASP's mean charges of an element differed by 0.01 e in the median, and by about 0.3 e at most, in perchlorates, where our DFT code's match a calculation with all the electrons."}, "notes": ["A Bader charge is not an oxidation state: in a salt it's usually smaller, and in an alloy it also counts how the atoms share the space.", "Our own script averages the atoms' charges, and gives any maximum of the density on a bond between two like atoms of a non-metal or metalloid to those atoms.", "Electrons between the atoms, as in an electride, count as an atom's unless the density has a maximum there."], "structure": {"cell": {"a": 7.418, "c": 4.315}, "sites": [["Y", "3f", 0.4097, 0, 0], ["Ag", "1a", 0, 0, 0], ["In", "3g", 0.7509, 0, 0.5], ["Ge", "2d", "1/3", "2/3", 0.5]], "relaxed_in": "r²SCAN", "starting_structure": "a calculated one from the Alexandria database"}, "values": {"mean_charges_e": {"Y": 1.59, "Ag": -0.89, "In": -0.28, "Ge": -1.53}, "mean_basin_volumes_Å3": {"Y": 17.2, "Ag": 22.3, "In": 24.7, "Ge": 28.7}}, "ground_state": {"method": "r²SCAN", "program": "our DFT code", "energy_above_hull_meV_per_atom": 56, "magnetic_order": "none"}, "run_times": {"this_property": ["Our DFT code, r²SCAN single point with Bader charges (9 atoms, 588 k-points): 41 s on 4 vCPUs (Intel Xeon)."]}}